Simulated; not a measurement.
{"formula": "MgC2S2O6F6", "space_group": "R-3", "property": "effective masses", "method": {"name": "r²SCAN+rVV10 without spin–orbit coupling or phonons, as the bare bands' conductivity masses, averaged over each edge's carriers at 300 K", "program": "The DFT code and BoltzTraP2 26.3.1", "known_error": "We have no test on bands as narrow as its holes', whose masses depend strongly on the functional, and whose real carriers often hop as small polarons, while in our tests the electrons' masses of 12 semiconductors were 8% off HSE06's."}, "notes": ["A carrier's mass is the harmonic mean over directions.", "The distance to the next band is the least at one k-point, among the states within 0.1 eV of the edge.", "Values are capped at 50 mₑ. A heavier mass is only rough, and the interpolation's noise can make it far too light.", "Coordinates of k are in the reciprocal axes of the conventional cell.", "The remaining notes are on the crystal's structure and ground state.", "The gap in r²SCAN+rVV10 is typically 20 to 30% too narrow, by our tests."], "structure": {"cell": {"a": 4.942, "c": 30.427}, "sites": [["Mg", "3a", 0, 0, 0], ["C", "6c", 0, 0, 0.2211], ["S", "6c", 0, 0, 0.2817], ["O", "18f", 0.0301, 0.4039, 0.3734], ["F", "18f", 0.0294, 0.2671, 0.2066]], "relaxed_in": "r²SCAN+rVV10", "starting_structure": "a calculated one from the Materials Cloud three-dimensional crystals database, as copied in the data set Massive Atomic Diversity"}, "values": {"electron_mass_mₑ": 1.0, "electron_masses_by_direction_mₑ": {"in the ab plane": 0.76, "along c": 3.5}, "electron_density_of_states_mass_mₑ": 1.2, "effective_density_of_conduction_states_at_300_K_per_cm3": 3.2e+19, "conduction_bottom_at": "Γ", "distance_to_the_next_conduction_band_eV": 0.2, "hole_mass_mₑ": 13, "hole_masses_by_direction_mₑ": {"in the ab plane": 9.3, "along c": "over 50"}, "hole_density_of_states_mass_mₑ": 25, "effective_density_of_valence_states_at_300_K_per_cm3": 3.2e+21, "valence_top_at": "zone-boundary point k = (0, 0.5, 1)", "distance_to_the_next_valence_band_eV": 0.0}, "ground_state": {"method": "r²SCAN+rVV10", "program": "dft", "energy_above_hull_meV_per_atom": 144, "magnetic_order": "none"}, "notes_on_the_results": {"notes": ["Holes, whose edge lies at the zone-boundary point k = (0, 0.5, 1): 9.34 mₑ in the ab plane and 110 along c, with a harmonic mean of 13.5. Their density-of-states mass, with all bands and valleys, is 25.3 mₑ. At the edge's own wavevector, the next band lies 0.05 eV lower. Among the states within 0.1 eV of the edge, that vertical distance falls to zero."]}, "run_times": {"this_property": ["r²SCAN+rVV10 single point with band energies, 5 runs (17 atoms, 49 k-points): from 5 s (bands at 56 k-points) to 20 s (bands at 320 k-points) on 16 vCPUs (AMD EPYC), summing to 55 s.", "BoltzTraP2, band interpolation and Boltzmann transport (17 atoms, 5 bands, 390 irreducible k-points): 4 s on 4 vCPUs (AMD EPYC).", "Together these used 15 vCPU-minutes."]}}